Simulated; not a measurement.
{"formula": "Ca2ScTaO6", "space_group": "P2_1/c", "property": "orbital make-up of the electronic states", "method": {"name": "r²SCAN, with Löwdin's projections of the states", "program": "our DFT code", "known_error": "In our tests on 61 crystals, our DFT code and VASP agreed within 0.05 eV on a centre and 1 point on a share nine times in ten, but another choice of orbitals often changes a share by 10 to 60% of itself, and typically moves a centre by 0.1 eV, or by 0.3 for an early metal's d and 0.7 for a metal's p."}, "notes": ["Our DFT code projects the states on free atoms' orbitals, made orthogonal by Löwdin's method, and our own script averages over energy, so counts and shares are approximate.", "A shell's centre is the mean energy of the middle 80% of its filled states, over all its element's atoms, and its marks are the means around their 10% and 90% points. Its count includes its share of the bonds, so a formally empty shell has one too.", "What a shell has below the lowest energy that is counted, as in the 2s bands of N, O and F, is left out, so its count can be short.", "Energies are from the valence-band top, and states are counted down to −12 eV. A shell may have gaps between its marks, so its centre is a mean and needn't be a level. Weight in a distant band can pull a mark far out, and the centre too.", "The shares of the highest filled and the lowest empty state are means over any states that are degenerate with them. Those within 0.3 eV can differ, since a flatter band nearby can outweigh that state.", "The rest of the states lies in shells that aren't named, such as most elements' outer s, or in no orbital, as between the atoms. Most metals' empty p shells aren't projected on, so their neighbours' counts and shares take in part of that weight.", "The empty d shell of Ca is projected on for the shares, and not for the counts.", "The d shells of Ca and Sc are wide enough to take in part of the neighbours' states, so their weight in the filled states can be too high.", "These states are calculated without spin–orbit coupling, which would split Ta 5d.", "The remaining notes are on the crystal's structure and ground state.", "In a wide-gap oxide of Ti, V, Nb, Ta, Mo or W, the gap in r²SCAN is typically 0 to 15% below the measured edge of absorption, by our tests."], "values": {"filled_shells": {"Sc 3d": {"electrons_per_atom": 1.2, "centre_eV": -2.27, "lower_mark_eV": -3.7, "upper_mark_eV": -0.7}, "Ta 5d": {"electrons_per_atom": 2.4, "centre_eV": -3.24, "lower_mark_eV": -3.8, "upper_mark_eV": -2.1}, "O 2p": {"electrons_per_atom": 5.1, "centre_eV": -1.66, "lower_mark_eV": -3.6, "upper_mark_eV": -0.3}}, "shares_within_0.3_eV_of_the_valence_band_top_percent": {"O 2p": 95, "Ca 3d": 2, "Sc 3d": 1, "the rest": 2}, "shares_within_0.3_eV_of_the_conduction_band_bottom_percent": {"Ta 5d": 51, "Sc 3d": 35, "O 2p": 7, "Ca 3d": 5, "the rest": 2}, "shares_of_the_highest_filled_state_percent": {"O 2p": 97, "Ca 3d": 1, "the rest": 2}, "shares_of_the_lowest_empty_state_percent": {"Ta 5d": 50, "Sc 3d": 37, "O 2p": 6, "Ca 3d": 5, "the rest": 2}}, "structure": {"cell": {"a": 5.487, "b": 5.655, "c": 9.586, "beta": 124.97}, "sites": [["Ca", "4e", 0.2612, 0.0507, 0.7486], ["Sc", "2a", 0, 0, 0], ["Ta", "2d", 0.5, 0, 0.5], ["O", "4e", 0.1598, 0.0337, 0.2573], ["O", "4e", 0.2576, 0.6964, 0.0492], ["O", "4e", 0.3601, 0.2108, 0.0536]], "relaxed_in": "r²SCAN", "starting_structure": "a calculated one from the Materials Project"}, "ground_state": {"method": "r²SCAN", "program": "our DFT code", "energy_above_hull_meV_per_atom": 0, "magnetic_order": "none"}, "run_times": {"this_property": ["Our DFT code, r²SCAN single point with density of states, 2 runs (20 atoms, 100 k-points, 700-point k-mesh for the density of states): 34 to 42 s each on 16 vCPUs (AMD EPYC).", "Of these, the runs added for the analysis of the shells (methods run: r²SCAN) used 11 vCPU-minutes.", "Of these, the runs added for the analysis of the band edges (methods run: r²SCAN) used 9.1 vCPU-minutes.", "A calculation may also rest on runs that weren't added for it."]}}